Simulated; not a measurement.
{"formula": "Na3US4", "space_group": "Cmmm", "property": "altermagnetism and spin splitting", "method": {"name": "r²SCAN", "program": "dft", "known_error": "Its classing of a given order agreed with a second analysis for all 137 antiferromagnets in our tests, so it is as sure as the calculated order and structure."}, "notes": ["The values leave out spin–orbit coupling.", "The remaining notes are on the crystal's structure and ground state.", "A partly filled 5f shell has several states in r²SCAN, and a calculation can end in one that is up to 0.1 eV per atom above the lowest, with another gap and another ranking of the magnetic orders.", "The moments on uranium are the spins alone, without the orbital moment, which opposes the spin and is usually as large or larger. The real moments on uranium, and their order, may be quite different, or they may vanish.", "r²SCAN puts the filled 5f levels of uranium too high and the empty ones too low, so the real gap may be much wider than r²SCAN's.", "With spin–orbit coupling a gap in r²SCAN is usually too narrow, so it needn't be nearer the real one than the gap without.", "r²SCAN can choose the wrong magnetic order, or give one to a crystal that really has none."], "caution": "The crystal's structure or ground state is in some doubt; see the notes after the results.", "structure": {"cell": {"a": 8.026, "b": 11.157, "c": 4.047}, "sites": [["Na", "2a", 0, 0, 0], ["Na", "4f", 0.25, 0.25, 0.5], ["U", "2b", 0.5, 0, 0], ["S", "4h", 0.2749, 0, 0.5], ["S", "4i", 0, 0.2735, 0]], "relaxed_in": "r²SCAN", "starting_structure": "a calculated one, made by putting other elements into a structure from the Materials Project or the Crystallography Open Database and relaxing it with the learned potential PET-OMat"}, "values": {"is_altermagnet": false, "largest_spin_moment_within_a_sphere_μB": 1.18}, "ground_state": {"method": "r²SCAN", "program": "dft", "energy_above_hull_meV_per_atom": 27, "magnetic_order": "antiferromagnetic"}, "notes_on_the_results": {"notes": ["In the calculated order, spins are opposed in all of the U–U pairs at 4.05 Å. The real crystal's pattern can be another.", "It isn't an altermagnet, since a translation takes one spin's atoms to the other's, which makes the two spins' bands the same at every k-point. None of the orders that were searched is one.", "The remaining notes are on the crystal's structure and ground state.", "The crystal lies 27 meV per atom above another structure of this formula, one from Alexandria in space group P2/c."]}}